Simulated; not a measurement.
{"formula": "Ca(SeH)I", "space_group": "P6_3mc", "property": "spin–orbit splittings at the band edges", "method": {"name": "r²SCAN with spin–orbit coupling", "program": "dft", "known_error": "In our tests on 11 semiconductors with no atom heavier than tellurium, r²SCAN's split-off energies were typically 5% under the measured ones (in Carrier and Wei, arXiv:cond-mat/0403409), while its gaps are usually too narrow, and its spin splittings have had only one test against measurement (Sakano et al., arXiv:1205.3005)."}, "notes": ["The bands, and so the gap, were made self-consistent with spin–orbit coupling, with no atom moved.", "The remaining notes are on the crystal's structure and ground state.", "The gap in r²SCAN+rVV10 is typically 20 to 30% too narrow, by our tests.", "With spin–orbit coupling a gap in r²SCAN+rVV10 is usually too narrow, so it needn't be nearer the real one than the gap without."], "structure": {"cell": {"a": 4.538, "c": 13.048}, "sites": [["Ca", "2b", "1/3", "2/3", 0], ["H", "2a", 0, 0, 0.208], ["Se", "2a", 0, 0, 0.096], ["I", "2b", "1/3", "2/3", 0.3581]], "relaxed_in": "r²SCAN+rVV10", "starting_structure": "a calculated one, made by putting other elements into a structure from the Materials Project or the Crystallography Open Database and relaxing it with the learned potential PET-OMat"}, "values": {"r²SCAN_gap_without_the_coupling_eV": 3.89, "r²SCAN_gap_with_the_coupling_eV": 3.66, "valence_top_at": "Γ", "conduction_bottom_at": "M", "valence_spin_splitting_meV": 0, "valence_spin_splitting_coefficient_α_eV_Å": "under 0.05", "conduction_spin_splitting_meV": 0, "conduction_spin_splitting_coefficient_α_eV_Å": "under 0.05"}, "ground_state": {"method": "r²SCAN+rVV10", "program": "dft", "energy_above_hull_meV_per_atom": 40, "magnetic_order": "none"}, "notes_on_the_results": {"notes": ["Without the coupling, neither edge is a threefold level that lies clear of the other bands, so no split-off energy is given.", "Spins at the valence edge: the band's two branches lie within 1 meV of each other. Near Γ they have no splitting that is linear in k, or one with a coefficient under 0.05 eV Å.", "Spins at the conduction edge: the band's two branches lie within 1 meV of each other. Near M they have no splitting that is linear in k, or one with a coefficient under 0.05 eV Å. The fit gives about 0.044, which is too small to be resolved here."]}, "run_times": {"this_property": ["r²SCAN single point, 2 runs (8 atoms): 7 s (50 k-points) and 12 s (192 k-points) on 4 vCPUs (Intel Xeon).", "r²SCAN single point with band energies, 3 runs (8 atoms, 50 k-points): from 10 s (bands at 10 k-points) to 27 s (bands at 19 k-points) on 4 vCPUs (Intel Xeon), summing to 59 s.", "r²SCAN+SOC single point with band energies (8 atoms, 50 k-points, with a search for the band edges over many further k-points): 10 s on 16 vCPUs (AMD EPYC).", "Together these used 7.9 vCPU-minutes."]}}